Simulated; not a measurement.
{"formula": "Sc3Zr3In2", "space_group": "Pmmm", "property": "orbital make-up of the electronic states", "method": {"name": "r²SCAN, with Löwdin's projections of the states", "program": "our DFT code", "known_error": "In our tests on 61 crystals, our DFT code and VASP agreed within 0.05 eV on a centre and 1 point on a share nine times in ten, but another choice of orbitals often changes a share by 10 to 60% of itself, and typically moves a centre by 0.1 eV, or by 0.3 for an early metal's d and 0.7 for a metal's p."}, "notes": ["Our DFT code projects the states on free atoms' orbitals, made orthogonal by Löwdin's method, and our own script averages over energy, so counts and shares are approximate.", "A shell's centre is the mean energy of the middle 80% of its filled states, over all its element's atoms, and its marks are the means around their 10% and 90% points. Its count includes its share of the bonds, so a formally empty shell has one too.", "Energies are from the Fermi level, and states are counted down to −17 eV. A shell may have gaps between its marks, so its centre is a mean and needn't be a level. Weight in a distant band can pull a mark far out, and the centre too.", "Densities of states are of both spins, and are converged to about 5%, except beside narrow peaks and in dips. Those at the Fermi level are averaged over about 0.1 eV, so beside a steep edge they take in its tail.", "The rest of the states lies in shells that aren't named, such as most elements' outer s, or in no orbital, as between the atoms. Most metals' empty p shells aren't projected on, so their neighbours' counts and shares take in part of that weight.", "The d shell of Sc is wide enough to take in part of the neighbours' states, so its weight in the filled states and at the Fermi level can be too high.", "These states are calculated without spin–orbit coupling, which would split In 5p.", "The remaining notes are on the crystal's structure and ground state.", "r²SCAN can give a metal moments that are too large, or that the real one lacks, and can choose the wrong order."], "caution": "The crystal's structure or ground state is in some doubt; see the notes after the results.", "values": {"filled_shells": {"Sc 3d": {"electrons_per_atom": 1.8, "centre_eV": -1.29, "lower_mark_eV": -3.5, "upper_mark_eV": -0.3}, "Zr 4d": {"electrons_per_atom": 3.2, "centre_eV": -1.34, "lower_mark_eV": -3.4, "upper_mark_eV": -0.3}, "In 5s": {"electrons_per_atom": 1.2, "centre_eV": -6.14, "lower_mark_eV": -7.0, "upper_mark_eV": -4.2}, "In 5p": {"electrons_per_atom": 2.7, "centre_eV": -2.18, "lower_mark_eV": -3.8, "upper_mark_eV": -1.0}}, "states_at_the_fermi_level_per_eV_per_atom": 0.72, "mean_states_per_eV_per_atom_in_ranges_from_the_fermi_level": {"−1.5 to 0 eV": 0.98, "−0.3 to 0 eV": 0.77, "0 to 0.3 eV": 0.96, "0 to 1.5 eV": 1.07}, "shares_at_the_fermi_level_percent": {"Zr 4d": 49, "Sc 3d": 36, "In 5p": 6, "the rest": 9}, "states_at_the_fermi_level_per_eV_per_atom_of_its_element": {"Sc 3d": 0.69, "Zr 4d": 0.95, "In 5s": 0.008, "In 5p": 0.16}}, "structure": {"cell": {"a": 4.492, "b": 4.458, "c": 9.064}, "sites": [["Sc", "1a", 0, 0, 0], ["Sc", "2r", 0, 0.5, 0.2537], ["Zr", "1c", 0, 0, 0.5], ["Zr", "1f", 0.5, 0.5, 0], ["Zr", "1h", 0.5, 0.5, 0.5], ["In", "2s", 0.5, 0, 0.2493]], "relaxed_in": "r²SCAN", "starting_structure": "a calculated one from the Alexandria database"}, "ground_state": {"method": "r²SCAN", "program": "our DFT code", "energy_above_hull_meV_per_atom": 44, "magnetic_order": "antiferromagnetic"}, "notes_on_the_results": {"notes": ["Within 1.5 eV of the Fermi level the density of states, per eV and atom and averaged over about 0.1 eV, is highest (1.72) at the lower end of that range. Within 1.5 eV of the Fermi level it is lowest (0.47) at the upper end of that range.", "The remaining notes are on the crystal's structure and ground state.", "In its magnetic order, a distortion shifts atoms by up to 0.01 Å, which is averaged out in the structure that is given."]}, "run_times": {"this_property": ["Our DFT code, r²SCAN single point with density of states (16 atoms, 192 k-points, 900-point k-mesh for the density of states, spin-polarised): 7.1 min on 16 vCPUs (AMD EPYC)."]}}